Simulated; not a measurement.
{"material": "amorphous Si oxynitride with 52% N", "nominal_atomic_percent": {"N": 31.9, "O": 29.45, "Si": 38.65}, "how_its_cells_were_made": "The learned potential PET-MAD-S 1.6 cooled 6 melts of about 100 atoms (starting temperature 3800 to 4500 K) at 85 to 99 K/ps, with its pressure corrected to DFT's, to 45% of their starting temperature, and then to 300 K in a few ps. VASP, in r²SCAN+rVV10 without spin, then relaxed each glass's atoms and volume at 0 K. Springs kept the hot anions from pairing. So fast a quench leaves more disorder than a real glass has, and the composition may really crystallise or unmix.", "cell": "Number 3 of 6. One cell's values scatter about the glass's.", "atoms_in_the_cell": {"N": 32, "O": 28, "Si": 38}, "structure": {"method": "A learned potential's quench, last relaxed in r²SCAN+rVV10 by our DFT code.", "cubic_cell_side_angstrom": 10.54, "positions_angstrom": {"N": [[10.25, 6.25, 6.17], [0.62, 10.48, 3.18], [1.29, 1.38, 0.98], [5.94, 5.18, 9.21], [6.64, 5.69, 3.36], [5.79, 0.01, 9.17], [9.15, 2.08, 1.27], [6.31, 7.66, 7.95], [6.99, 0.36, 1.21], [7.12, 1.99, 5.2], [2.1, 0.1, 5.74], [8.17, 7.37, 5.01], [1.97, 8.85, 1.38], [2.36, 4.26, 9.01], [0.63, 3.57, 2.49], [2.6, 6.12, 0.55], [4.81, 3.5, 4.21], [10.4, 2.17, 9.25], [7.12, 9.65, 5.98], [9.26, 5.5, 3.34], [3.15, 1.27, 3.0], [0.34, 4.34, 10.51], [6.98, 3.37, 2.37], [8.51, 0.58, 9.22], [8.3, 5.19, 0.82], [9.12, 8.25, 7.58], [9.92, 2.07, 4.66], [9.93, 9.87, 5.6], [0.79, 4.57, 4.65], [4.39, 1.54, 5.69], [8.63, 6.17, 9.17], [7.57, 3.36, 9.17]], "O": [[1.22, 8.36, 6.86], [8.42, 4.38, 5.56], [7.73, 8.73, 9.99], [2.11, 2.56, 4.85], [0.96, 6.54, 8.53], [5.1, 7.14, 0.04], [4.68, 9.57, 1.65], [2.37, 5.49, 6.62], [4.44, 9.44, 6.63], [3.75, 6.68, 8.4], [6.73, 8.42, 2.84], [4.87, 2.62, 9.07], [10.41, 9.98, 0.16], [1.17, 6.49, 2.7], [3.98, 7.25, 2.44], [5.84, 3.69, 6.87], [8.83, 2.24, 7.1], [3.84, 1.1, 0.27], [8.34, 0.13, 3.75], [0.54, 10.45, 8.11], [3.36, 0.74, 8.16], [5.84, 0.16, 3.69], [10.52, 7.07, 0.51], [3.09, 9.23, 3.79], [5.55, 7.59, 5.18], [2.89, 3.41, 1.04], [4.79, 4.9, 1.68], [0.36, 3.93, 7.32]], "Si": [[0.81, 9.9, 6.6], [0.73, 2.98, 4.13], [2.88, 1.79, 1.34], [7.63, 1.91, 1.68], [0.88, 5.03, 6.2], [2.17, 4.54, 0.15], [0.06, 7.36, 7.39], [6.7, 7.3, 4.05], [0.09, 2.7, 1.09], [7.18, 10.32, 9.99], [9.87, 0.37, 4.24], [8.61, 2.75, 5.61], [9.69, 5.81, 10.52], [4.53, 1.02, 9.32], [2.19, 0.02, 3.98], [8.62, 8.79, 5.99], [0.76, 3.55, 8.83], [7.53, 4.96, 9.8], [2.44, 5.8, 8.2], [10.2, 0.4, 9.37], [5.63, 4.33, 2.97], [5.8, 8.59, 6.49], [8.69, 2.18, 8.7], [3.61, 2.27, 4.31], [7.94, 7.74, 8.7], [3.62, 0.31, 6.62], [6.12, 9.87, 2.31], [0.37, 5.16, 3.15], [5.63, 2.72, 5.59], [7.04, 0.34, 4.76], [9.0, 5.87, 5.06], [7.94, 4.92, 2.45], [5.96, 3.62, 8.49], [3.46, 8.77, 2.3], [5.26, 6.74, 8.98], [1.43, 7.21, 1.25], [4.23, 6.32, 1.15], [0.87, 10.29, 1.4]]}}, "density": {"method": "The volume that VASP's r²SCAN+rVV10 gave after the learned potential's quench.", "known_error": "It was 4% from the measured density (root mean square) in 45 oxide glasses and dense films.", "g_per_cm3": 2.78}, "thermal_conductivity": {"method": "Calculated by the harmonic theory of Allen and Feldman, in r²SCAN+rVV10 without spin, by our plane-wave PAW DFT code. That relaxed the cell's atoms again at its volume, to 0.003 eV/Å, and found its force constants by perturbation theory, at 500 eV and Γ. They were interpolated to 4×4×4 wavevectors, with the long-ranged forces of the Born charges. A mode's diffusivity sums its couplings to the others by the heat flux, and we gave that sum's delta function a Gaussian's standard deviation of 1.7 meV, which is four spacings of the lower half of the modes. The modes have Bose–Einstein statistics, and the structure is frozen at every temperature. Anharmonicity, the long free paths of sound waves, any electrons' heat and a film's interfaces are left out.", "known_error": "It usually reads low, and it failed its check on films. For about 55 bulk oxide glasses at room temperature, it gave a median 0.8 of the measured value, and 0.65 to 1.1 for eight in ten. About a quarter of those were measured as diffusivities, which we multiplied by our own heat capacities. For 19 oxide and nitride films the median was 0.8 too, but that range was 0.5 to 1.6, and it predicted the changes between one laboratory's films no better than assuming none. In–Zn and In–Ga–Zn oxides read 0.45 to 0.75, and no oxide of Hf or Zr could be checked. Other temperatures are nearly unchecked, and the cold values can be much lower still, as Si₃N₄'s was at 100 K.", "cautions": ["Some of these results are doubtful; see the notes after them."], "at_300_k_w_per_m_k": 1.19, "along_x_y_and_z_at_300_k_w_per_m_k": [1.17, 1.21, 1.19], "by_temperature_w_per_m_k": {"100 K": 0.464, "150 K": 0.726, "200 K": 0.926, "250 K": 1.08, "300 K": 1.19, "400 K": 1.35, "500 K": 1.45, "600 K": 1.51}, "notes_on_the_results": {"cautions": ["In this cell, halving or doubling the Gaussian changes the value at 100 K by 11%."]}}, "dielectric_response": {"method": "Perturbation theory in r²SCAN+rVV10 by our DFT code, on a shifted 2×2×2 mesh, with the ions' part from the harmonic modes at Γ. One soft mode can dominate that part in a cell.", "known_error": "These weren't themselves checked against measurements. In 356 oxide cells both constants were a median 2% above those of a method in VASP, whose static constant erred by about 25% against measured oxides. That one was 1.6 to 1.8 times too high for five of nine films with much La or Zr, and only 0.4 to 0.6 of the four highest measured constants, those of Nb₂O₅, SrTa₂O₆, LaLuO₃ and a bismuth borate.", "electronic_dielectric_constant": 3.19, "static_dielectric_constant": 6.43, "mean_born_charges_e": {"N": -2.23, "O": -1.87, "Si": 3.25}}, "run_times": ["r²SCAN+rVV10 relaxation, perturbation theory with a field and Allen–Feldman sums in our DFT code (98 atoms): 316 s on 16 vCPUs (AMD EPYC)."]}